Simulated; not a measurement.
{"formula": "GdTiO3", "space_group": "Pnma", "property": "a calculation that gave no result", "of": {"calculation": "a search for hops in a learned potential", "settings": {"ion": "Gd", "by": "interstitial"}}, "method": {"name": "a search for hops in a learned potential, for the crystal as relaxed in r²SCAN+U (U = 1.4 eV on Ti)", "program": "UPET 0.3.1, and the DFT code"}, "notes": ["The remaining notes are on the crystal's structure and ground state.", "In our tests on oxides, the gap in r²SCAN with a U missed measured ones by 0.5 eV on average, and was about as often too wide as too narrow.", "r²SCAN+U can choose the wrong magnetic order, or give one to a crystal that really has none."], "caution": "The crystal's structure or ground state is in some doubt; see the notes after the results.", "structure": {"cell": {"a": 5.747, "b": 7.658, "c": 5.39}, "sites": [["Gd", "4c", 0.0733, 0.25, 0.4778], ["Ti", "4a", 0, 0, 0], ["O", "4c", 0.4643, 0.25, 0.6157], ["O", "8d", 0.1921, 0.5551, 0.6933]], "relaxed_in": "r²SCAN+U (U = 1.4 eV on Ti)", "starting_structure": "a calculated one from the Materials Project"}, "ground_state": {"method": "r²SCAN+U", "program": "dft", "energy_above_hull_meV_per_atom": 0, "magnetic_order": "ferrimagnetic"}, "notes_on_the_results": {"notes": ["No barrier is given for interstitial Gd, since the search in the learned potential failed to reach the saddle of a hop that may decide the barrier. So DFT had no sound path to calculate. The search ran in the learned potential PET-OMat, in a supercell of 80 atoms that repeats every 10.8 Å, with the crystal's lattice held. The interstitial and its saddles were then relaxed again in a cell of 320 atoms (15.8 Å), whose energies are given. The potential has no notion of charge. The interstitial can rest in several forms. Form A is at (0.21, 0.75, 0.37), with 6 O at 2.14 to 2.46 Å and 4 Ti at 2.77 to 3.07 Å. Form B, which is 0.90 eV higher, is at (0.08, 0.58, 0.48), with 5 O at 2.19 to 2.51 Å and 3 Ti at 2.74 to 2.98 Å. Energies are counted from the interstitial's lowest form. The interstitial's lowest hops are one from form A to form B, of 1.62 Å, with its saddle at 0.99 eV; one from form B to form B, in which 2 atoms move together, by 2.55 and 1.56 Å, at 1.02 eV; one from form A to form A, in which 2 atoms move together, by 2.43 and 1.84 Å, at 1.57 eV; one from form A to form A, in which 2 atoms move together, by 3.52 and 1.84 Å, at 1.58 eV; one from form A to form B, in which 2 atoms move together, by 2.43 and 1.56 Å, at 1.58 eV. Of 22 candidate hops, 9 were followed to a saddle, and 4 of those proved to be several hops in a row. As the potential relaxes them, without DFT, the hops that it followed to a saddle cross the crystal along b at 1.02 eV, which is at best an upper limit. That figure doesn't count as a value. Halfway along, and roughly relaxed by the potential in the smaller cell, one hop whose saddle wasn't reached lies at 0.15 eV (though its saddle is probably over 0.89). The search broke down there, so that is no result. Every barrier, place, length and energy here, but the perfect crystal's, comes from structures that the learned potential relaxed and DFT didn't. Fixed settings of the search for hops, unless a run says otherwise: BFGS relaxes the defect's forms to 0.015 eV/Å or for 150 steps, whichever comes first. Each hop is first relaxed halfway along, in up to 5 of the roomiest ways past the atoms in between. Only hops that may bear on a barrier, and a few more, get a band, by one of those ways. Another way gets one only if its middle lies below that band's top, so a lower way can be missed. A band starts with 5 to 9 images between its ends, and has springs of 1 eV/Å² and the improved tangent. FIRE moves it to 0.3 eV/Å or for 25 steps, and then, with its top image climbing and looser limits for the others, to 0.04 eV/Å or for 80 steps. A band that passes a resting place is split there. A top image that hasn't settled is then moved on its own, by BFGS. A hop is given up if its ends relax to other places, if over 0.12 eV/Å is left on its top image, or if an atom jumps over 2.2 Å between images. In a larger cell BFGS relaxes each form and saddle to 0.01 eV/Å or for 110 steps, with a saddle kept from moving along its band. Any band still running 120 minutes into the search is stopped, and so is any relaxation at 180 minutes. Within one search, any second potential only recalculates the energies, with no atom moved, and its figures aren't given here.", "The remaining notes are on the crystal's structure and ground state.", "The lowest calculated mixture of competing phases rests on the fitted energy of Ti, with which that metal's compounds are usually off by 0.1 eV for each of its atoms, and seldom by over 0.3. Alloys and other metal-rich compounds of Ti are left out in r²SCAN+U, and one of them might lower the mixture."]}, "run_times": {"this_calculation": ["The learned potential PET-OMat, relaxations and nudged elastic bands for an interstitial's hops, then single points of the smaller cell in MACE-MPA-0 (81 atoms, at least 9 paths, minima and saddles relaxed again with 321 atoms): 89 min on 16 vCPUs (Intel Xeon)."]}}